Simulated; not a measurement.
{"formula": "CaIrF5", "space_group": "C2/c", "property": "electric field gradients and quadrupole couplings", "method": {"name": "r²SCAN", "program": "dft", "known_error": "These runs use's own PAW data, which differ from the ground state's."}, "notes": ["The gradients are for atoms at rest. Vzz is the tensor's principal value of largest size. A coupling is the size of eQVzz/h, for the isotope's tabulated quadrupole moment Q (Stone, IAEA, INDC(NDS)-0833, 2021). A site's number counts its element's sites in the structure's order.", "Spin–orbit coupling is left out, which can move the gradients at and beside Ir. In our tests it moved some heavy elements' by next to nothing, and Bi's in Bi₂Se₃ by over half.", "The remaining notes are on the crystal's structure and ground state.", "In our tests on compounds of Rh, Ir, Pd, Pt or Au with oxygen or a halogen, the gap in r²SCAN was typically 30 to 50% narrower than HSE06's, which may itself be too wide.", "With spin–orbit coupling a gap in r²SCAN is usually too narrow, so it needn't be nearer the real one than the gap without."], "values": {"sites": {"Ca": {"Vzz_1e21_V_per_m2": -2.53, "asymmetry": 0.32, "isotope": "43Ca", "quadrupole_coupling_size_MHz": 2.5, "highest_NQR_line_MHz": 0.529}, "Ir": {"Vzz_1e21_V_per_m2": -22.7, "asymmetry": 0.75, "Vzz_axis": "towards a neighbouring F", "isotope": "191Ir", "quadrupole_coupling_size_MHz": 447, "highest_NQR_line_MHz": 244}, "F1": {"Vzz_1e21_V_per_m2": 17.6, "asymmetry": 0.68}, "F2": {"Vzz_1e21_V_per_m2": 14.5, "asymmetry": 0.3}, "F3": {"Vzz_1e21_V_per_m2": 16.5, "asymmetry": 0.02}}}, "structure": {"cell": {"a": 9.143, "b": 6.671, "c": 7.604, "beta": 114.36}, "sites": [["Ca", "4e", 0, 0.4636, 0.25], ["Ir", "4a", 0, 0, 0], ["F", "4e", 0, 0.1018, 0.25], ["F", "8f", 0.01, 0.2995, 0.9721], ["F", "8f", 0.2378, 0.0259, 0.6238]], "relaxed_in": "r²SCAN", "starting_structure": "a calculated one from the Alexandria database"}, "ground_state": {"method": "r²SCAN", "program": "dft", "energy_above_hull_meV_per_atom": 57, "magnetic_order": "none"}, "notes_on_the_results": {"notes": ["By Löwdin's projections in the DFT code, Ir's d orbitals hold 7.11 electrons, and dxy + dx²−y² − (dxz + dyz)/2 − dz² is −0.09, with z along the axis of Vzz. These counts move charge from anions to cations, so they compare only between sites with like neighbours, and to about 0.03 electron. A positive imbalance makes Vzz more positive, but uneven p orbitals, which aren't counted, often outweigh it.", "The gradient at Ir is less sure than the known error says."]}, "run_times": {"this_property": ["r²SCAN single point with electric field gradients (14 atoms, 192 k-points): 25 s on 4 vCPUs (Intel Xeon).", "r²SCAN single point (14 atoms, 192 k-points): 24 s on 4 vCPUs (AMD EPYC).", "Together these used 3.3 vCPU-minutes."]}}